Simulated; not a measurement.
{"formula": "NaAgGaCl5", "space_group": "C2/c", "property": "band gap", "method": {"name": "HSE06, without phonons or spin–orbit coupling, but for the values that name the coupling", "program": "dft"}, "notes": ["Coordinates of k are in the reciprocal axes of the conventional cell."], "values": {"band_gap_eV": 4.6, "gap_type": "direct", "valence_top_at": "Γ", "conduction_bottom_at": "Γ", "least_direct_gap_eV": 4.6, "band_gap_with_spin_orbit_eV": 4.53}, "structure": {"cell": {"a": 9.306, "b": 10.641, "c": 9.341, "beta": 115.98}, "sites": [["Na", "4a", 0, 0, 0], ["Ag", "4e", 0, 0.3359, 0.25], ["Ga", "4e", 0, 0.6598, 0.25], ["Cl", "4e", 0, 0.1086, 0.25], ["Cl", "8f", 0.1309, 0.2263, 0.6547], ["Cl", "8f", 0.1614, 0.4694, 0.9357]], "relaxed_in": "r²SCAN+rVV10", "starting_structure": "a calculated one from the Alexandria database"}, "ground_state": {"method": "r²SCAN+rVV10", "program": "dft", "energy_above_hull_meV_per_atom": 67, "band_gap_eV": 3.57, "magnetic_order": "none"}, "notes_on_the_results": {"notes": ["The valence bands are as high at a point near k = (0.67, 0, −0.47), to within 0.01 eV.", "The gap with spin–orbit coupling is HSE06's, less the 0.07 eV that the coupling takes from the gap in r²SCAN on this structure."], "on_the_method": {"known_error": "In our tests on ten ionic halides to which it gave 4 to 6 eV, HSE06 was 1.1 to 2.6 eV narrower than the measured band gap."}}, "run_times": {"this_property": ["HSE06 single point with band energies (16 atoms, 18 k-points, bands at 5 k-points): 26 s on 16 vCPUs (Intel Xeon).", "r²SCAN single point (16 atoms, 30 k-points): 20 s on 4 vCPUs (Intel Xeon).", "r²SCAN single point (16 atoms, 96 k-points): 11 s on 16 vCPUs (Intel Xeon).", "r²SCAN single point with band energies (16 atoms, 30 k-points, bands at 73 k-points): 6 s on 16 vCPUs (AMD EPYC).", "r²SCAN single point with band energies, 2 runs (16 atoms, 30 k-points): 20 s (bands at 10 k-points) and 24 s (bands at 15 k-points) on 4 vCPUs (Intel Xeon).", "r²SCAN+SOC single point with band energies (16 atoms, 30 k-points, with a search for the band edges over many further k-points): 36 s on 16 vCPUs (Intel Xeon).", "Together these used 25 vCPU-minutes.", "Of these, the runs added for a study of the band edges with spin–orbit coupling (methods run: r²SCAN, r²SCAN+SOC) used 18 vCPU-minutes.", "A calculation may also rest on runs that weren't added for it."]}}